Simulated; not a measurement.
{"formula": "TiTeSe", "space_group": "P2/m", "property": "relaxed structure and formation energy", "method": {"name": "r²SCAN+rVV10", "program": "dft", "known_error": "On layered crystals in our tests, it missed measured formation enthalpies by 0.08 eV per atom and volumes by 1.9% on average. Its competing phases and elements may have used any of our builds. Put on one zero, their energies agreed within 0.13 meV per atom in nine of ten, but about one magnetic run in fifty ended in another state."}, "notes": ["A learned potential took the relaxation's first steps, and DFT finished it. No distortion of lower symmetry was looked for, except any that an order of spins or orbitals brings, so the crystal may be unstable against one.", "The values with spin–orbit coupling rest on a further run, with no atom moved. All the others leave it out.", "The hull is built from a list of measured and predicted phases of these elements, in the same method. Most of those were relaxed by a learned potential and then loosely by DFT, which in a few left the potential's cell as it was.", "In our tests the cohesive energies of 22 transition metals missed by 0.4 eV per atom on average, and a compound carries its elements' errors in proportion.", "The states at the Fermi level are averaged over about 0.1 eV.", "A label such as Ti1 counts that element's sites, in the structure's order.", "The formation energy is relative to ω-Ti (lower in r²SCAN+rVV10 than its usual form), trigonal Te and trigonal Se."], "structure": {"cell": {"a": 6.34, "b": 3.62, "c": 6.501, "beta": 92.4}, "sites": [["Ti", "1a", 0, 0, 0], ["Ti", "1e", 0.5, 0.5, 0], ["Te", "2m", 0.3206, 0, 0.7246], ["Se", "2n", 0.1777, 0.5, 0.2244]], "relaxed_in": "r²SCAN+rVV10", "before_relaxation": {"source": "a calculated one from the Open Quantum Materials Database", "space_group": "P2/m", "cell": {"a": 6.292, "b": 3.594, "c": 6.825, "beta": 91.63}, "sites": [["Ti", "1a", 0, 0, 0], ["Ti", "1e", 0.5, 0.5, 0], ["Te", "2m", 0.3248, 0, 0.7331], ["Se", "2n", 0.1747, 0.5, 0.2191]]}}, "values": {"formation_energy_eV_per_atom": -1.061, "energy_above_hull_meV_per_atom": 15, "cohesive_energy_eV_per_atom": 4.44, "band_gap_eV": 0.0, "states_at_fermi_level_per_eV_per_atom": 0.3, "unenhanced_sommerfeld_coefficient_mJ_per_K2_per_mol_of_atoms": 0.7, "density_g_per_cm3": 5.67, "volume_Å3_per_atom": 24.85, "magnetic_order": "none", "formation_energy_with_spin_orbit_eV_per_atom": -1.06, "band_gap_with_spin_orbit_eV": 0.0, "states_at_fermi_level_with_spin_orbit_per_eV_per_atom": 0.32, "dimensions_of_bonding": 2, "is_polar": false, "nearest_neighbours_Å": {"Ti–Se": 2.56, "Ti–Te": 2.76}, "neighbours": {"Ti1": "4 Se at 2.56 Å and 2 Te at 2.76 Å [TiSe₄Te₂ octahedron]", "Ti2": "2 Se at 2.56 Å and 4 Te at 2.76 Å [TiSe₂Te₄ octahedron, angles 82 to 98°]", "Te": "3 Ti at 2.76 Å", "Se": "3 Ti at 2.56 Å"}, "shortest_distances_of_other_pairs_Å": {"Ti–Ti": 3.62}, "lowest_mixture_of_other_formulas": [{"formula": "Ti3Te4Se2", "space_group": "P3m1", "share_of_atoms": 0.75, "formation_energy_eV_per_atom": -0.99, "structure_is_by_analogy": true}, {"formula": "TiSe2", "space_group": "P-3m1", "share_of_atoms": 0.25, "formation_energy_eV_per_atom": -1.304, "structure_is_from": "the Materials Project"}], "energy_above_that_mixture_meV_per_atom": 7}, "measured": ["Measured on TiSeTe (CdI2 type, P-3m1): density 5.79 g/cm³ (X-ray diffraction)."], "notes_on_the_results": {"notes": ["Through its 2 Te and 4 Se, Ti1 shares edges with 6 Ti. Through its 4 Te and 2 Se, Ti2 shares edges with 6 Ti.", "The strongest bonds, judged by their lengths, form layers, and the shortest contact between those is Te–Te at 3.78 Å.", "The crystal lies 15 meV per atom above another structure of this formula, one from the Materials Project in space group P3m1. That structure has a formation energy of −1.076 eV per atom and 24.8 Å³ per atom, and is listed with 3 atoms in its primitive cell. On its own mesh of k-points, that structure's gap is zero in r²SCAN+rVV10.", "No lower state came from starting with parallel spins.", "It has no gap, as the valence and conduction bands overlap, by at least 0.69 eV.", "With spin–orbit coupling it has no gap, as the valence and conduction bands overlap by at least 0.69 eV. Without it there is none, as they overlap by at least 0.69 eV. The two overlaps come from different k-points, so a change in them needn't all be the coupling's."]}, "run_times": {"relaxation_and_ground_state": ["The learned potential PET-MAD, first guess at the structure, which DFT may not use (6 atoms): 16 s on 4 vCPUs (AMD EPYC).", "r²SCAN+rVV10 single point, 4 runs (6 atoms): from 12 s (60 k-points, spin-polarised) to 27 s (216 k-points, spin-polarised, light settings) on 4 vCPUs (Intel Xeon), summing to 75 s.", "r²SCAN+rVV10 relaxation, 2 runs (6 atoms): 17 s (576 k-points, 6 steps) and 20 s (240 k-points, 8 steps) on 16 vCPUs (AMD EPYC).", "r²SCAN+rVV10 single point with band energies, 2 runs (6 atoms, 288 k-points): 7 s (bands at 420 k-points) and 13 s (bands at 1,367 k-points) on 16 vCPUs (AMD EPYC).", "r²SCAN+rVV10 single point with band energies, 2 runs (6 atoms, 288 k-points): 10 s (bands at 10 k-points) and 13 s (bands at 30 k-points) on 4 vCPUs (AMD EPYC).", "r²SCAN+rVV10 single point with density of states (6 atoms, 128 k-points, 1,024-point k-mesh for the density of states): 8 s on 16 vCPUs (AMD EPYC).", "r²SCAN+rVV10+SOC single point with density of states (6 atoms, 128 k-points, 1,024-point k-mesh for the density of states): 20 s on 16 vCPUs (AMD EPYC).", "r²SCAN+rVV10+SOC single point with band energies (6 atoms, 128 k-points, bands at 15 k-points): 9 s on 16 vCPUs (AMD EPYC).", "Together these used 33 vCPU-minutes."]}}